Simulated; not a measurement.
{"formula": "Ba2SrF8", "space_group": "C2/m", "property": "lattice thermal conductivity", "of": {"temperature_K": 600}, "method": {"name": "the phonons' Boltzmann equation with three-phonon, four-phonon and isotope scattering but none by spins, and wave-like tunnelling between branches, on forces from r²SCAN", "program": "The DFT code, phono3py 4.13 and FourPhonon 1.3, with our own scripts for the force constants", "known_error": "Our test against measurement left out runs that failed such a check."}, "notes": ["Ba and Sr are ordered here on sites with like surroundings, over which a real sample may mix them at random. The conductivity is the ordered model's. Scattering by disorder is left out, so the disordered alloy's may be several times lower, above all where it mixes unlike masses.", "The forces are those of the antiferromagnetic state that was calculated, at 0 K. Heat that the spins carry is left out, and so is their scattering of phonons. That scattering would lower the lattice's part, above all where the spins are disordered. In our test at 300 K, MnF₂, MnO and MnTe, and NiO and Fe₂O₃ with a U, came out at 0.7 to 1.4 times their measured conductivities, but Cr₂O₃ at 3.4 times.", "Wavevectors q are in the reciprocal axes of the conventional cell.", "The remaining notes are on the crystal's structure and ground state.", "Where the moments lie on non-metals, the gap in r²SCAN can be far narrower than a hybrid functional's.", "r²SCAN can choose the wrong magnetic order, or give one to a crystal that really has none."], "caution": "Some of these results are doubtful; see the notes after them.", "structure": {"cell": {"a": 13.458, "b": 4.459, "c": 6.222, "beta": 112.68}, "sites": [["Ba", "4i", 0.3196, 0, 0.3222], ["Sr", "2a", 0, 0, 0], ["F", "4i", 0.1468, 0, 0.4189], ["F", "4i", 0.159, 0, 0.9004], ["F", "4i", 0.3553, 0, 0.8248], ["F", "4i", 0.4874, 0, 0.7543]], "relaxed_in": "r²SCAN", "starting_structure": "a calculated one from the Alexandria database"}, "values": {"conductivity_W_per_m_K": null}, "ground_state": {"method": "r²SCAN", "program": "dft", "energy_above_hull_meV_per_atom": 33, "magnetic_order": "antiferromagnetic", "kind_of_order_is_decided_in_this_method": false}, "notes_on_the_results": {"notes": ["Those differ slightly, which adds to the error of any difference between the runs, and can by itself fail a check.", "The conductivity isn't settled, since the fitted force constants miss the harmonic forces by 5.2%, where the limit is 5%. That is a failure of the fit, which in a magnet or a metal can come of the electrons changing their state as the atoms move.", "In displacements as large as thermal motion's at 600 K the cubic forces are 57.1% of the harmonic ones, and we trust force constants of the lattice at rest only up to 30%. Its phonons' widths are on average 16.1% of their frequencies, counting none as over 100%, where we trust this perturbation theory only up to 8%. Without four-phonon scattering, whose calculated rates are unsure once they are so high, the mean width would be 8.9%. The solution itself came to 0.85 W/(m K), as a mean over directions. That and the figures below may be far off, and count as no values. In our tests, crystals that were too anharmonic mostly came out at 0.4 to 0.9 times their measured conductivities, but CuI at 4 times. The force constants were fitted to the forces in 64 randomly displaced supercells, with Born charges found by perturbation theory with PBEsol, on the crystal as relaxed in that.", "By direction, the solution came to 0.83 W/(m K) along a, 0.88 along b and 0.89 along c, and its principal values are 0.77, 0.88 and 0.90. The lowest lies 19° from the normal to b and c.", "The heat capacity is 2.59 MJ/(m³ K). In displacements as large as classical thermal motion's, the cubic forces are 57% of the harmonic ones. The strongest bonds set that figure, which says little of a loosely held atom. Over all the modes, most of which carry little heat, the phonons' widths are on average 16.1% of their frequencies, and would be 8.9% without four-phonon scattering. Four-phonon collisions make 32% of the scattering of those that carry the heat.", "Half of the heat is carried by phonons below 45 cm⁻¹, and nine tenths below 150, in a spectrum that reaches 392 and whose widest gap runs from 328 to 372. Half is carried by free paths of over 3.5 nm, in modes that hold 0.82% of the heat capacity. Half is carried by phonons that are faster than 2.2 km/s, and half by those that live longer than 1.3 ps. These medians follow whichever modes still carry the heat, so more scattering can raise them.", "By frequency, in steps of 25 cm⁻¹ from zero, the shares of the heat are 19, 37, 18, 11, 3, 2, 2, 1, 2 and 2%, with 4% above 250. By branch, counted from the lowest at each wavevector, the first 6 carry 24, 26, 24, 5, 3 and 3%, and the other 27 together 15%.", "These are the 8 modes with the largest shares of the heat on this mesh of 594 wavevectors, each with its number of equivalent wavevectors, its frequency, speed and lifetime, and their joint share: branch 3 at q = (0, 1/11, 0), ×2, 32 cm⁻¹, 4.7 km/s, 5.0 ps, 3.3%; branch 3 at q = (0, 1/11, 1/9), ×4, 45 cm⁻¹, 4.7 km/s, 2.2 ps, 2.5%; branch 3 at q = (0, 0, 1/9), ×2, 29 cm⁻¹, 4.6 km/s, 4.3 ps, 2.5%; branch 1 at q = (1/3, 0, −1/9), ×2, 19 cm⁻¹, 2.2 km/s, 13 ps, 2.3%; branch 2 at q = (1/3, 0, −1/9), ×2, 21 cm⁻¹, 2.6 km/s, 8.4 ps, 2.1%; branch 2 at q = (0, 1/11, 0), ×2, 20 cm⁻¹, 2.9 km/s, 7.9 ps, 2.0%; branch 3 at q = (1/3, 1/11, −1/9), ×4, 49 cm⁻¹, 4.2 km/s, 1.9 ps, 1.9%; branch 2 at q = (0, 1/11, 1/9), ×4, 24 cm⁻¹, 2.8 km/s, 4.6 ps, 1.9%. The modes nearest Γ also stand for the longer waves that the mesh misses, so their shares, and those of the lowest frequencies, depend on the mesh. The four-phonon rates are sampled at random, so the lifetime and share of a mode that is scattered mostly that way can be far off.", "It would be 30% higher without four-phonon scattering, the same with one isotope of each element, and the same by relaxation times. Tunnelling between modes gives 46% of it, or 0.39 W/(m K), which is left out of the shares of the heat above. Our own correction for the longest sound waves, which phono3py's mesh samples poorly, gives 8% of the conductivity. In grains of 100 nm, whose walls scatter every phonon, it is 0.81 W/(m K), or 95% as much. That includes 0.39 W/(m K) of tunnelling, which was calculated again with the walls' scattering added to the modes' widths. Of the heat in those grains, tunnelling aside, half is carried below 49 cm⁻¹ and nine tenths below 161, and the lowest three branches carry 71%. With tunnelling, the conductivity within such a grain is 0.80 W/(m K) along a, 0.84 along b and 0.84 along c. Tunnelling isn't calculated again for the mean values without four-phonon scattering and with one isotope of each element, but is held at 0.39 W/(m K).", "By the fitted force constants, the lowest optical mode at Γ is 78 cm⁻¹, moving the atoms mostly along b, with 80% of its kinetic energy on Ba and 20% on F; and the lowest mode of the waves that double the cell, at the zone-boundary point q = (1, 0, 0), is 44 cm⁻¹, moving the atoms mostly along b, with 77% of its kinetic energy on Ba and 23% on F. A mode can be low because its atoms are heavy, so these shares needn't show which atom is held most loosely.", "At 600 K its phonons are strongly damped. Heat then also shifts their frequencies, which is left out, and can change the value by a third or more.", "A separate calculation of its harmonic spectrum, by frozen waves, found no imaginary mode at its own wavevectors.", "The remaining notes are on the crystal's structure and ground state.", "The crystal's relaxation began in space group Immm with 11 atoms in the primitive cell, and didn't keep that symmetry.", "The magnetic order is undecided, since the lowest states are too close to rank with confidence.", "The gap depends on the order: in r²SCAN and on the same k-points, another state, with a net moment of 2.0 μB per formula unit, has a gap that is 0.07 eV narrower."]}, "run_times": {"this_property": ["Drawing of randomly displaced supercells: 2 s on 4 vCPUs (AMD EPYC).", "r²SCAN single point, 67 runs (spin-polarised): from 23 s (66 atoms, 8 k-points) to 3.3 min (110 atoms, 2×2×2 k-mesh) on 16 vCPUs, summing to 94 min.", "r²SCAN single point (66 atoms, 2×2×2 k-mesh, spin-polarised): 76 s on 16 vCPUs (AMD EPYC).", "PBEsol single point (22 atoms, 30 k-points, spin-polarised): 17 s on 4 vCPUs (Intel Xeon).", "PBEsol single point (22 atoms, 135 k-points, spin-polarised): 30 s on 16 vCPUs (Intel Xeon).", "PBEsol relaxation (22 atoms, 54 k-points, spin-polarised, 8 steps): 14 s on 16 vCPUs (Intel Xeon).", "PBEsol single point with band energies, 2 runs (22 atoms, 135 k-points, spin-polarised): 10 s (bands at 27 k-points) and 39 s (bands at 114 k-points) on 16 vCPUs.", "PBEsol DFPT permittivity and Born charges with their ground state (22 atoms, 135 k-points, further k-points of its own for the field's response, spin-polarised): 1.9 min on 16 vCPUs (Intel Xeon).", "phono3py and FourPhonon, phonon Boltzmann transport with three-phonon scattering and randomly sampled four-phonon processes, after a fit of force constants to given forces (11 atoms, 594 three-phonon q-points): 2.7 min on 16 vCPUs (AMD EPYC).", "Together these used 27 vCPU-hours."]}}